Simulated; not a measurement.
{"formula": "TeSe2", "space_group": "R-3m", "property": "point defect", "of": {"defect": "interstitial H"}, "method": {"name": "r²SCAN+rVV10 supercell at one k-point, searched from several starting structures in PBEsol, corrected for its size, and set against HSE06's band edges", "program": "VASP 6.6.1, with our DFT code for the band edges and the permittivity, and pydefect 0.10.1 for the correction", "known_error": "Hydrogen's levels were 0.07 eV from measured ones on average in eight semiconductors; formation energies were 0.5 eV off for Schottky and Frenkel pairs, nearly all in halides, and a like calculation of neutral oxygen vacancies was 0.8 eV off."}, "notes": ["Charges from +1 to −1 were calculated, in a supercell of 48 atoms whose images lie 11.0 Å apart. There, at one mean-value k-point, away from Γ, VASP relaxed eleven defect structures with PBEsol, and then, with r²SCAN+rVV10, the best at each charge that the defect held. A relaxation stops, often at its first step in the second functional, once it is predicted to gain under 4 meV more in the first or 8 meV in the second, and that gain is counted. One that runs out of steps may have up to 50 meV left. The size correction (after Kumagai and Oba) uses a static permittivity of 10 to 165 by axis, from our DFT code's perturbation theory with r²SCAN. That functional gives this crystal a direct gap of only 0.25 eV, so the permittivity is a rough one, from a coarse k-mesh that avoids the points of high symmetry.", "H₂ is taken as no richer than at 1000 K and 1 bar, and all else is at 0 K.", "Only the nearest neighbours are listed, so longer bonds may be left out.", "The remaining notes are on the crystal's structure and ground state.", "The ground state's two gaps alone don't show whether spin–orbit coupling has inverted the bands.", "With spin–orbit coupling a gap in r²SCAN+rVV10 is usually too narrow, unless the bands are inverted, so it needn't be nearer the real one than the gap without."], "caution": "The crystal's structure or ground state is in some doubt; see the notes after the results.", "structure": {"cell": {"a": 3.937, "c": 18.792}, "sites": [["Te", "3a", 0, 0, 0], ["Se", "6c", 0, 0, 0.2448]], "relaxed_in": "r²SCAN+rVV10", "starting_structure": "a calculated one from the Alexandria database"}, "values": {"host_band_gap_eV": 0.41, "stable_charges": [1, 0], "transition_levels": [{"charges": "+1/0", "above_valence_band_eV": 0.41, "below_conduction_band_eV": 0.0, "kind": "shallow donor"}], "formation_energy_with_fermi_level_at_valence_band_top_eV": {"+1": 0.68, "0": 1.09, "-1": 2.05}, "formation_energy_with_fermi_level_in_mid_gap_eV": 0.89, "growth_for_these_energies": {"favours_the_defect": "most", "chemical_potentials_from_elements_at_0_K_eV": {"H": -0.71}, "in_equilibrium_with": ["H₂ gas at 1000 K and 1 bar"]}}, "ground_state": {"method": "r²SCAN+rVV10", "program": "our DFT code", "energy_above_hull_meV_per_atom": 19, "magnetic_order": "none"}, "notes_on_the_results": {"notes": ["Aligned by the mean electrostatic potential, HSE06's valence-band top lies 0.11 eV below r²SCAN+rVV10's, and its conduction-band bottom 0.08 eV above r²SCAN+rVV10's, whose gap is 0.22 eV with the supercell's settings. These values leave out spin–orbit coupling, which narrows the ground state's gap by 0.12 eV. Unless it is said below, a deep level stays put while those edges move, so its depth changes by that edge's shift.", "The level (+1/0) is shallow: no deeper state of its electron was found by a search that began in PBEsol, and a hydrogen-like model with a calculated band mass of 0.12 free-electron masses binds it by under 0.01 eV. No negative state was found to be stable in the gap (though the crossing (+1/−1) lies only 0.27 eV inside the conduction band).", "At a charge of +1, it has 1 Se at 1.50 Å.", "At a charge of −1 it or the atoms near it can rearrange, but the best such structure that was found misses being stable by 0.55 eV where it comes nearest: it has 1 Se at 1.51 Å.", "The remaining notes are on the crystal's structure and ground state.", "The crystal lies 19 meV per atom above another structure of this formula, one from the Materials Project in space group C2, whose strongest bonds, judged by their lengths, form chains.", "In r²SCAN+rVV10, a gap as narrow as this crystal's is often half the real one, or less."]}, "run_times": {"this_property": ["Our DFT code, r²SCAN single point, 2 runs (3 atoms): 6 s (108 k-points) and 6 s (500 k-points) on 4 vCPUs (AMD EPYC).", "Our DFT code, r²SCAN single point with band energies, 5 runs (3 atoms, 256 k-points): from 5 s (bands at 15 k-points) to 9 s (bands at 156 k-points) on 4 vCPUs (AMD EPYC), summing to 31 s.", "Our DFT code, HSE06 single point with band energies, 2 runs (3 atoms, 196 k-points, bands at 3 k-points): 26 to 27 s each on 16 vCPUs (AMD EPYC).", "Our DFT code, r²SCAN DFPT permittivity and Born charges with their ground state (3 atoms, 108 k-points): 91 s on 4 vCPUs (AMD EPYC).", "Our DFT code, r²SCAN DFPT Γ-point phonons with their ground state (3 atoms, 108 k-points): 2.6 min on 4 vCPUs (AMD EPYC).", "pydefect, finite-size charge corrections, 11 runs: 2 to 4 s each on 4 vCPUs, summing to 34 s.", "Its runs, timed or not, include those on the perfect crystal, and any on an element, but not those behind its hull of competing phases."]}}